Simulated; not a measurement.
{"material": "amorphous As₁₅Sb₆S₆₂Se₁₇", "family": "infrared chalcogenide glasses", "design": {"base": "S", "second": "Sb", "second_percent": 6, "third": "Se", "third_percent": 17, "fourth": "As", "fourth_percent": 15}, "nominal_atomic_percent": {"As": 15.0, "S": 62.0, "Sb": 6.0, "Se": 17.0}, "method": "One cell of this glass, which learned potentials quenched from the melt and DFT then relaxed. One cell's values scatter about the glass's. The melts were cooled under a load, which was chosen to bring six trial glasses near their measured densities. So fast a quench leaves more disorder than a real glass has, and the composition may really crystallise or unmix. VASP then calculated the cells in r²SCAN+rVV10 at one k-point, without spin. A cell counts as relaxed if no force is over 0.15 eV/Å. A learned potential proposes how the ions follow a strain or a field, and directions in which it slides are pinned. That can leave one cell's modulus a fifth too high. The moduli are Voigt's averages, an upper bound. Neighbours are counted within 0.4 Å of the sum of their covalent radii but not across four-membered rings, and their means are over the atoms. The mean bond length averages each kind of bond's median. The formation energy is from the elements' crystals and molecules, whose runs had their own cutoff and k-meshes, with no correction. The electrons' responses are plain r²SCAN's. The spectrum is of independent electrons on a finer mesh, with the empty bands raised by HSE06's shift. Tauc's line is fitted where α is 100,000 to 400,000 per cm. The index is at 1550 nm, from that spectrum alone. The index leaves out the defects' absorption, below the Tauc gap or under 0.25 eV in r²SCAN. A nearly gapless cell's index can be a fifth from the others'.", "check_against_measurements": {"summary": "Against measurements on chalcogenide films and glasses, this method's mean error, and its root-mean-square error in a change, were: density 3% low and 4% (32 cases, and 1 with no value); Young's modulus 14% low and 20% (32 cases); index 7% high and 11% (18 cases); dielectric constant κ 4% high and 24% (8 cases, and 2 with no value); Tauc gap 22% low and 29% (27 cases). Over amorphous materials of all sorts, they were 1% high and 2% for 50 bond lengths, and 1% high and 13% for 53 coordination numbers. Between like materials the Tauc gap did no better than predicting no change. There were too few cases to judge dielectric constant κ. No formation energy or thermal conductivity was compared.", "properties": {"density": {"bar": "met", "least_change_taken_as_resolved": "10%"}, "Young's modulus": {"bar": "missed, with an error in a change of 20%, against a bar of 13% and 44% for predicting no change", "least_change_taken_as_resolved": "22%"}, "refractive index": {"bar": "missed, with an error in a change of 11%, against a bar of 3.5% and 22% for predicting no change", "least_change_taken_as_resolved": "13%"}, "mean bond length": {"bar": "missed, with an error in a change of 2.7% among films, against a bar of 2% and 22% for predicting no change", "least_change_taken_as_resolved": "4%"}, "mean coordination number": {"bar": "missed, with an error in a change of 13% (15% among films), against a bar of 10% and 69% for predicting no change", "least_change_taken_as_resolved": "17%"}}, "failed": {"Tauc gap, between like materials": "an error in a change of 29%, against a bar of 9% and 24% for predicting no change"}}, "atoms_in_the_cell": {"As": 14, "S": 61, "Sb": 6, "Se": 17}, "density_g_per_cm3": 3.088, "youngs_modulus_gpa": 11.905, "mean_coordination": 2.204, "mean_bond_length_angstrom": 2.271, "formation_energy_ev_per_atom": 0.019, "bulk_modulus_gpa": 11.266, "shear_modulus_gpa": 4.496, "failures": [], "structure_from_the_learned_potential": {"cubic_cell_side_angstrom": 13.792, "positions_angstrom": {"As": [[3.562, 4.241, 5.678], [12.44, 3.124, 8.704], [1.777, 13.735, 2.682], [13.484, 6.483, 11.936], [0.548, 0.054, 10.072], [8.483, 4.441, 11.346], [7.705, 3.971, 4.272], [0.362, 12.454, 13.296], [3.08, 5.728, 0.895], [2.628, 6.36, 8.325], [10.784, 8.225, 4.845], [3.937, 10.412, 9.656], [10.751, 10.49, 9.406], [11.777, 8.362, 0.286]], "S": [[8.395, 11.659, 1.134], [0.816, 7.174, 2.733], [3.112, 8.979, 6.971], [3.91, 13.682, 10.215], [7.951, 10.096, 4.216], [4.082, 3.941, 10.533], [4.732, 10.004, 0.105], [12.202, 11.777, 0.582], [4.398, 8.297, 2.969], [7.696, 9.768, 12.169], [11.84, 1.838, 6.925], [2.616, 2.522, 4.576], [12.77, 9.38, 4.755], [8.062, 6.999, 5.618], [2.963, 9.098, 0.07], [7.235, 12.68, 6.192], [0.57, 8.685, 9.944], [13.428, 12.776, 5.282], [7.213, 7.097, 0.36], [8.152, 2.277, 12.051], [11.576, 10.382, 12.989], [10.981, 2.205, 10.149], [5.002, 8.479, 10.364], [8.651, 8.349, 13.21], [0.895, 0.522, 0.662], [0.525, 7.293, 8.431], [11.395, 6.385, 3.755], [6.553, 5.652, 5.341], [6.441, 0.653, 0.644], [10.309, 12.796, 4.37], [0.583, 10.614, 9.198], [11.856, 2.649, 0.827], [8.107, 12.448, 10.14], [8.282, 7.259, 7.623], [4.715, 6.337, 2.399], [5.236, 4.79, 11.987], [0.125, 4.437, 12.897], [5.451, 13.141, 1.65], [5.785, 3.189, 3.434], [3.247, 7.241, 12.978], [4.508, 4.123, 13.782], [10.167, 12.55, 10.337], [0.745, 0.065, 6.594], [4.61, 2.772, 7.016], [5.635, 9.538, 1.996], [12.943, 13.756, 11.848], [1.24, 6.751, 4.625], [6.643, 1.507, 10.929], [7.481, 0.438, 9.356], [0.151, 7.869, 13.632], [13.049, 4.356, 0.951], [4.787, 11.14, 4.786], [13.379, 13.719, 3.46], [8.574, 4.125, 0.848], [2.376, 0.63, 11.328], [2.315, 11.632, 2.441], [1.751, 4.659, 7.087], [12.635, 10.865, 8.152], [11.044, 3.245, 5.691], [0.574, 2.233, 9.423], [5.45, 11.306, 8.325]], "Sb": [[5.589, 1.385, 5.175], [9.6, 12.972, 6.715], [7.983, 12.528, 3.658], [5.399, 9.567, 6.575], [12.949, 5.532, 5.522], [2.357, 10.797, 5.004]], "Se": [[8.641, 6.255, 1.757], [13.142, 3.382, 4.138], [11.143, 7.019, 12.124], [4.639, 11.977, 11.42], [10.099, 3.107, 2.041], [9.582, 5.673, 8.42], [8.551, 13.549, 0.218], [1.522, 3.41, 2.893], [2.827, 13.029, 6.245], [2.253, 5.161, 10.45], [9.605, 10.408, 7.329], [9.522, 9.154, 2.986], [13.627, 9.282, 2.778], [8.023, 4.031, 9.035], [7.998, 2.153, 5.806], [10.868, 4.0, 11.431], [7.15, 8.793, 10.219]]}}, "structure_relaxed_by_dft": {"cubic_cell_side_angstrom": 13.978, "positions_angstrom": {"As": [[3.549, 4.288, 5.786], [12.77, 3.108, 8.894], [1.674, 13.846, 2.712], [13.67, 6.574, 12.078], [0.701, 13.932, 10.296], [8.665, 4.495, 11.424], [7.822, 4.072, 4.339], [0.277, 12.547, 13.51], [3.252, 5.957, 0.925], [2.642, 6.367, 8.429], [10.975, 8.346, 4.798], [4.01, 10.43, 9.684], [10.951, 10.626, 9.535], [11.903, 8.451, 0.228]], "S": [[8.295, 11.793, 0.903], [0.895, 7.336, 2.912], [3.17, 9.121, 6.861], [4.056, 13.747, 10.511], [8.093, 10.109, 4.343], [4.112, 4.08, 10.744], [4.654, 10.347, 0.357], [12.244, 11.89, 0.511], [4.508, 8.459, 3.115], [7.699, 9.772, 12.296], [12.219, 2.082, 6.886], [2.653, 2.527, 4.689], [12.953, 9.6, 4.698], [8.185, 7.055, 5.688], [3.003, 9.245, 0.207], [7.423, 12.923, 6.349], [0.53, 8.726, 10.016], [13.533, 12.959, 5.391], [7.293, 7.201, 0.411], [8.299, 2.335, 12.152], [11.711, 10.471, 13.103], [11.189, 2.234, 10.237], [5.076, 8.477, 10.373], [8.712, 8.386, 13.314], [0.74, 0.445, 0.71], [0.559, 7.371, 8.47], [11.587, 6.497, 3.7], [6.651, 5.74, 5.391], [6.593, 0.768, 0.69], [10.341, 12.929, 4.373], [0.603, 10.687, 9.373], [12.015, 2.764, 0.757], [8.273, 12.586, 10.442], [8.312, 7.384, 7.696], [4.855, 6.516, 2.496], [5.293, 4.95, 12.169], [0.138, 4.511, 13.038], [5.35, 13.4, 1.196], [5.906, 3.262, 3.487], [3.56, 7.483, 13.236], [4.604, 4.293, 0.008], [10.332, 12.654, 10.554], [0.67, 0.029, 6.729], [4.708, 2.864, 7.105], [5.729, 9.673, 2.104], [13.16, 13.861, 11.988], [1.172, 6.899, 4.786], [6.84, 1.505, 11.007], [7.663, 0.347, 9.506], [0.112, 7.924, 13.844], [13.288, 4.416, 0.915], [4.766, 11.487, 4.838], [13.491, 13.892, 3.572], [8.647, 4.15, 0.85], [2.496, 0.442, 11.624], [2.15, 11.72, 2.481], [1.77, 4.63, 7.23], [12.859, 11.063, 8.322], [11.084, 3.552, 6.129], [0.673, 2.16, 9.661], [5.557, 11.343, 8.393]], "Sb": [[5.731, 1.516, 5.269], [9.843, 13.152, 6.778], [7.97, 12.583, 3.913], [5.459, 9.759, 6.491], [12.959, 5.494, 5.516], [2.367, 10.988, 5.131]], "Se": [[8.663, 6.265, 1.772], [13.379, 3.398, 4.061], [11.313, 7.076, 12.27], [4.752, 11.889, 11.508], [10.234, 3.136, 1.975], [9.635, 5.872, 8.578], [8.649, 13.768, 0.4], [1.505, 3.463, 3.037], [2.759, 13.328, 6.222], [2.281, 5.313, 10.596], [9.776, 10.623, 7.475], [9.645, 9.288, 3.001], [13.768, 9.385, 2.736], [8.176, 4.101, 9.113], [8.159, 2.24, 5.889], [11.069, 4.052, 11.494], [7.214, 8.844, 10.306]]}}, "run_times": ["melt and quench on a learned NEP in LAMMPS, and an anneal on PET-MAD-S 1.6, 6 runs (98 to 102 atoms): 876 to 1,214 s each on 4 vCPUs (AMD EPYC, Intel Xeon).", "r²SCAN+rVV10 relaxation in VASP, 6 runs (98 to 102 atoms): 852 to 2,807 s each on 16 vCPUs (AMD EPYC).", "r²SCAN response to a field in VASP, 2 runs (98 atoms): 1,120 to 3,009 s each on 16 vCPUs (AMD EPYC, Intel Xeon).", "r²SCAN+rVV10 force constants in VASP, 2 runs (98 atoms): 555 to 764 s each on 16 vCPUs (AMD EPYC).", "r²SCAN+rVV10 elastic constants in VASP, 6 runs (98 to 102 atoms): 629 to 1,572 s each on 16 vCPUs (AMD EPYC, Intel Xeon).", "HSE06 levels in VASP, 4 runs (98 to 102 atoms): 156 to 414 s each on 16 vCPUs (AMD EPYC, Intel Xeon).", "r²SCAN optical spectrum in VASP, 4 runs (98 to 102 atoms): 546 to 1,190 s each on 16 vCPUs (AMD EPYC, Intel Xeon).", "r²SCAN response to a field in VASP, with no result, 2 runs: 91 to 102 s each on 16 vCPUs (AMD EPYC, Intel Xeon)."]}